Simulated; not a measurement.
{"formula": "MoRh5", "space_group": "P-62m", "property": "relaxed structure and formation energy", "method": {"name": "r²SCAN", "program": "dft", "known_error": "On alloys and other crystals with few anions or none in our tests, it missed measured formation enthalpies by 0.05 eV per atom and volumes by 1.5% on average. Its competing phases and elements may have used any of our builds. Put on one zero, their energies agreed within 0.13 meV per atom in nine of ten, but about one magnetic run in fifty ended in another state."}, "notes": ["A learned potential took the relaxation's first steps, and DFT finished it. No distortion of lower symmetry was looked for, except any that an order of spins or orbitals brings, so the crystal may be unstable against one.", "The hull is built from a list of measured and predicted phases of these elements, in the same method. Most of those were relaxed by a learned potential and then loosely by DFT, which in a few left the potential's cell as it was.", "In our tests the cohesive energies of 22 transition metals missed by 0.4 eV per atom on average, and a compound carries its elements' errors in proportion.", "The states at the Fermi level are averaged over about 0.1 eV.", "A label such as Rh1 counts that element's sites, in the structure's order.", "The formation energy is relative to bcc Mo and fcc Rh."], "structure": {"cell": {"a": 4.717, "c": 4.335}, "sites": [["Mo", "1a", 0, 0, 0], ["Rh", "2c", "1/3", "2/3", 0], ["Rh", "3g", 0.3357, 0, 0.5]], "relaxed_in": "r²SCAN", "before_relaxation": {"source": "a calculated one from the Alexandria database", "space_group": "P-62m", "cell": {"a": 4.764, "c": 4.38}, "sites": [["Mo", "1a", 0, 0, 0], ["Rh", "2c", "1/3", "2/3", 0], ["Rh", "3g", 0.3358, 0, 0.5]]}}, "values": {"formation_energy_eV_per_atom": -0.171, "energy_above_hull_meV_per_atom": 16, "cohesive_energy_eV_per_atom": 5.64, "band_gap_eV": 0.0, "states_at_fermi_level_per_eV_per_atom": 1.06, "unenhanced_sommerfeld_coefficient_mJ_per_K2_per_mol_of_atoms": 2.49, "density_g_per_cm3": 12.14, "volume_Å3_per_atom": 13.92, "magnetic_order": "none", "dimensions_of_bonding": 3, "is_polar": false, "nearest_neighbours_Å": {"Rh–Rh": 2.67, "Mo–Rh": 2.68}, "neighbours": {"Mo": "12 Rh (6 at 2.68 and 6 at 2.72 Å) [anticuboctahedron]", "Rh1": "9 Rh (6 at 2.67 and 3 at 2.72 Å) and 3 Mo at 2.72 Å [anticuboctahedron]", "Rh2": "10 Rh (4 at 2.67, 4 at 2.71 and 2 at 2.74 Å) and 2 Mo at 2.68 Å [anticuboctahedron]"}, "lowest_mixture_of_other_formulas": [{"formula": "MoRh8", "space_group": "I4/mmm", "share_of_atoms": 0.6, "formation_energy_eV_per_atom": -0.137, "structure_is_from": "OQMD"}, {"formula": "MoRh3", "space_group": "P6_3/mmc", "share_of_atoms": 0.4, "formation_energy_eV_per_atom": -0.262, "structure_is_from": "the Materials Project"}], "energy_above_that_mixture_meV_per_atom": 16}, "notes_on_the_results": {"notes": ["Another structure of this formula, one from Alexandria in space group Cmmm, lies 7 meV per atom below the crystal. That structure has a formation energy of −0.178 eV per atom and 14.0 Å³ per atom, and is listed with 6 atoms in its primitive cell. On its own mesh of k-points, that structure's gap is zero in r²SCAN.", "No lower state came from starting with parallel or opposed spins. The first, coarse run had moments, which died in the relaxation."]}, "run_times": {"relaxation_and_ground_state": ["The learned potential PET-MAD, first guess at the structure, which DFT may not use (6 atoms): 15 s on 4 vCPUs (AMD EPYC).", "r²SCAN single point, 16 runs: from 6 s (6 atoms, 150 k-points, spin-polarised) to 42 s (6 atoms, 8×8×8 k-mesh, spin-polarised, light settings) on 4 vCPUs, summing to 5.2 min.", "r²SCAN single point (12 atoms, 256 k-points, spin-polarised, light settings): 12 s on 16 vCPUs (AMD EPYC).", "r²SCAN relaxation, 2 runs (6 atoms, 576 k-points, spin-polarised, 5 steps): 7 s each on 16 vCPUs (AMD EPYC).", "r²SCAN single point with band energies (6 atoms, 9×9×9 k-mesh, bands at 210 k-points): 21 s on 4 vCPUs (Intel Xeon).", "Together these used 30 vCPU-minutes."]}}